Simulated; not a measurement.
{"formula": "SnO2", "space_group": "Pbcn", "property": "point defect", "of": {"defect": "Sn vacancy"}, "method": {"name": "HSE06 supercell at one k-point, with the atoms held where r²SCAN left them after a search in PBEsol, and corrected for its size", "program": "VASP 6.6.1, with our DFT code for the band gap and the permittivities, and pydefect 0.10.1 for the correction"}, "notes": ["Charges from +4 to −4 were calculated, in a supercell of 96 atoms whose images lie 11.1 Å apart. There, at one mean-value k-point, away from Γ, VASP relaxed 77 defect structures with PBEsol, and then, with r²SCAN, the best at each charge that the defect held. A relaxation stops, often at its first step in the second functional, once it is predicted to gain under 4 meV more in the first or 8 meV in the second, and that gain is counted. One that runs out of steps may have up to 50 meV left. The size correction (after Kumagai and Oba) uses a static permittivity of 11.4 to 12.0 by axis.", "The remaining notes are on the crystal's structure and ground state.", "The gap of an oxide of Zn, Cd, In or tetravalent Sn in r²SCAN is often half the real one."], "caution": "Some of these results are doubtful; see the notes after them.", "values": {"stable_charges": null, "transition_levels": null}, "structure": {"cell": {"a": 4.731, "b": 5.745, "c": 5.239}, "sites": [["Sn", "4c", 0, 0.1651, 0.25], ["O", "8d", 0.2298, 0.1077, 0.5789]], "relaxed_in": "r²SCAN", "starting_structure": "a calculated one from the Open Quantum Materials Database"}, "ground_state": {"method": "r²SCAN", "program": "our DFT code", "energy_above_hull_meV_per_atom": 17, "magnetic_order": "none"}, "notes_on_the_results": {"notes": ["VASP then ran HSE06 on nine of the defect's structures and on the perfect cell, with the atoms held. Those are the states that were stable in r²SCAN or might become so, and the hybrid hasn't tested any other charge. The valence-band top is the perfect cell's highest level, moved by r²SCAN's step from its k-point to the true top, and the gap of 3.1 eV is HSE06's by our DFT code. These values leave out spin–orbit coupling, which hardly changes the ground state's gap.", "Its levels in HSE06 aren't settled, since not every run finished soundly.", "Counting from the valence-band top, the study from r²SCAN's energies, in the same gap, has (+4/+3) at 0.51 eV; (+3/+1) at 1.21 eV; (+1/0) at 1.82 eV; (0/−2) at 2.47 eV; (−2/−3) at 2.55 eV; (−3/−4) at 2.84 eV. Not all of that study's levels are settled.", "These further numbers aren't settled. By HSE06's own states, at +4, +3, +2, +1, 0, −1, −2 and −4, (+3/+1) lies 1.40 eV above the valence-band top, (+1/0) lies 1.50 eV above the valence-band top, (0/−2) lies 0.65 eV below the conduction-band bottom and (−2/−4) lies 0.39 eV below the conduction-band bottom.", "The remaining notes are on the crystal's structure and ground state.", "The crystal lies 17 meV per atom above another structure of this formula, one from the Materials Project in space group P4_2/mnm."], "on_the_method": {"known_error": "This sort of defect wasn't checked systematically, but donors' levels deeper than 0.1 eV were 0.3 eV from measured ones on average, and anion vacancies' 0.5 eV."}}, "run_times": {"this_property": ["Our DFT code, r²SCAN single point (12 atoms, 72 k-points): 7 s on 4 vCPUs (Intel Xeon Platinum 8488C).", "Our DFT code, HSE06 single point with band energies (12 atoms, 64 k-points, bands at 2 k-points): 21 s on 16 vCPUs (Intel Xeon 6975P-C).", "Our DFT code, r²SCAN single point with band energies (12 atoms, 128 k-points, bands at 4 k-points): 5 s on 4 vCPUs (AMD EPYC).", "Our DFT code, r²SCAN DFPT Γ-point phonons, permittivity and Born charges with their ground state (12 atoms, 120 k-points, further k-points of its own for the field's response): 2.6 min on 4 vCPUs (Intel Xeon 6975P-C).", "pydefect, finite-size charge corrections, 81 runs: 2 to 4 s each on 4 vCPUs, summing to 3.4 min.", "Its runs, timed or not, include those on the perfect crystal, and the semilocal search for the defect's structures."]}}